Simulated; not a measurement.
{"formula": "C12H10Cu3I3N6", "space_group": "P-1", "property": "effective masses", "method": {"name": "r²SCAN+rVV10 without spin–orbit coupling or phonons, as the bare bands' conductivity masses, averaged over each edge's carriers at 300 K", "program": "The DFT code and BoltzTraP2 26.3.1"}, "notes": ["A carrier's mass is the harmonic mean over directions.", "The distance to the next band is the least at one k-point, among the states within 0.1 eV of the edge.", "A density-of-states mass gives the effective density of states at 300 K, and can lie under the conductivity mass where a band isn't parabolic.", "Spin–orbit coupling on its heavy atoms can change the masses markedly.", "Values are capped at 50 mₑ. A heavier mass is only rough, and the interpolation's noise can make it far too light.", "Coordinates of k are in the reciprocal axes of the conventional cell.", "The remaining notes are on the crystal's structure and ground state.", "r²SCAN binds monovalent Cu in halides too weakly against divalent Cu and the metal, by 0.3 to 0.5 eV for each Cu atom in our tests against measurement. So it makes the real CuCl, CuBr and CuI unstable, and halides with less Cu too stable.", "r²SCAN+rVV10 puts Cu's and Ag's filled d levels too high, so such a compound's gap is typically 0.6 to 1.1 eV too narrow, and can close."], "caution": "Some of these results are doubtful; see the notes after them.", "structure": {"cell": {"a": 7.328, "b": 7.7, "c": 15.88, "alpha": 78.82, "beta": 88.84, "gamma": 89.67}, "sites": [["Cu", "2i", 0.1648, 0.2715, 0.1752], ["Cu", "2i", 0.1799, 0.4272, 0.3751], ["Cu", "2i", 0.2661, 0.9914, 0.2706], ["C", "2i", 0.1305, 0.3803, 0.7115], ["C", "2i", 0.155, 0.4891, 0.8281], ["C", "2i", 0.1586, 0.2776, 0.6446], ["C", "2i", 0.1624, 0.3699, 0.56], ["C", "2i", 0.1758, 0.0937, 0.6599], ["C", "2i", 0.1939, 0.3962, 0.9855], ["C", "2i", 0.1949, 0.0113, 0.59], ["C", "2i", 0.1962, 0.1127, 0.508], ["C", "2i", 0.2153, 0.5224, 0.9105], ["C", "2i", 0.2908, 0.6861, 0.9151], ["C", "2i", 0.321, 0.5817, 0.0656], ["C", "2i", 0.3473, 0.7143, 0.9939], ["N", "2i", 0.015, 0.5145, 0.7068], ["N", "2i", 0.0298, 0.5827, 0.7804], ["N", "2i", 0.1802, 0.2903, 0.4925], ["N", "2i", 0.2197, 0.3609, 0.7874], ["N", "2i", 0.2431, 0.426, 0.0622], ["N", "2i", 0.3565, 0.2408, 0.8193], ["H", "2i", 0.1323, 0.2684, 0.9849], ["H", "2i", 0.1547, 0.5134, 0.5459], ["H", "2i", 0.1709, 0.0161, 0.7245], ["H", "2i", 0.2086, 0.8689, 0.5986], ["H", "2i", 0.212, 0.0519, 0.4522], ["H", "2i", 0.3084, 0.7854, 0.8572], ["H", "2i", 0.2961, 0.1202, 0.8385], ["H", "2i", 0.3631, 0.5996, 0.1284], ["H", "2i", 0.4109, 0.8371, 1.0008], ["H", "2i", 0.448, 0.2349, 0.7703], ["I", "2i", 0.1049, 0.9666, 0.133], ["I", "2i", 0.3415, 0.7308, 0.3868], ["I", "2i", 0.4312, 0.2758, 0.287]], "relaxed_in": "r²SCAN+rVV10", "starting_structure": "a measured one from the Crystallography Open Database"}, "values": {"electron_mass_mₑ": 7.5, "electron_masses_by_direction_mₑ": {"at 15° from [1−10]": 4.1, "at 21° from [111]": 8.2, "at 21° from [11−1]": 30}, "electron_mass_within_layers_mₑ": 8.3, "electron_density_of_states_mass_mₑ": 6.6, "effective_density_of_conduction_states_at_300_K_per_cm3": 4.3e+20, "conduction_bottom_at": "zone-boundary point k = (0, 0.5, 0)", "distance_to_the_next_conduction_band_eV": 0.01, "hole_mass_mₑ": 5.7, "hole_masses_by_direction_mₑ": {"along b": 2.1, "at 12° from the normal to the ab plane": 32, "at 11° from the normal to the bc plane": "over 50"}, "hole_mass_within_layers_mₑ": 3.9, "hole_density_of_states_mass_mₑ": 6.6, "effective_density_of_valence_states_at_300_K_per_cm3": 4.3e+20, "valence_top_at": "zone-boundary point k = (0.5, 0, 0.5)", "distance_to_the_next_valence_band_eV": 0.0}, "ground_state": {"method": "r²SCAN+rVV10", "program": "dft", "energy_above_hull_meV_per_atom": 238, "magnetic_order": "none"}, "notes_on_the_results": {"notes": ["Holes, whose edge lies at the zone-boundary point k = (0.5, 0, 0.5): 2.06 mₑ along b, 31.9 at 12° from the normal to the ab plane and 120 at 11° from the normal to the bc plane, with a harmonic mean of 5.72. Within the layers the mass runs from 2.06 mₑ along b to 32.7 normal to the ab plane, with a harmonic mean of 3.88. Their density-of-states mass, with all bands and valleys, is 6.63 mₑ. At the edge's own wavevector, the next band lies 0.05 eV lower. Among the states within 0.1 eV of the edge, that vertical distance falls to zero.", "The remaining notes are on the crystal's structure and ground state.", "Its volume ends 6% smaller than in the measured structure from which it began. The calculation leaves out thermal and zero-point expansion."], "on_the_method": {"known_error": "We have no test on bands as narrow as its electrons' and holes', whose masses depend strongly on the functional, and whose real carriers often hop as small polarons."}}, "run_times": {"this_property": ["r²SCAN+rVV10 single point with band energies, 6 runs (68 atoms, 12 k-points): from 13 s (bands at 1 k-point) to 4.0 min (bands at 287 k-points) on 16 vCPUs, summing to 13 min.", "BoltzTraP2, band interpolation and Boltzmann transport (68 atoms, 13 bands, 560 irreducible k-points): 5 s on 4 vCPUs (Intel Xeon).", "Together these used 3.5 vCPU-hours."]}}